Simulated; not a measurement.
{"formula": "KCaNpCl6", "space_group": "P-31c", "property": "magnetic ground state among collinear orders", "method": {"name": "r²SCAN+U (U = 1 eV on Np)", "program": "dft", "known_error": "Our tests don't give its error for the magnetic order of a compound of Np or Pu, and it can choose the wrong order, or give one to a crystal that really has none."}, "notes": ["The moments are spins alone, and a site's is that within a sphere whose radius is about 0.4 of its atom's shortest bond.", "The values with spin–orbit coupling rest on a further run, with no atom moved and the spins started along c. All the others leave it out. A small change in an actinide's spin doesn't show that the coupling matters little.", "The moments on neptunium are the spins alone, without the orbital moment, which opposes the spin and is usually as large or larger. The real moments on neptunium, and their order, may be quite different, or they may vanish.", "This is the lowest state found from six collinear starts.", "With spin–orbit coupling a gap in r²SCAN+U is usually too narrow, so it needn't be nearer the real one than the gap without."], "caution": "Some of these results are doubtful; see the notes after them.", "values": {"magnetic_order": "ferromagnetic", "kind_of_order_is_decided_in_this_method": false, "net_moment_μB_per_formula_unit": 4.0, "magnetisation_T": 0.16, "site_moments_μB": {"Np": 3.7}, "with_spin_orbit": {"sizes_of_spin_moments_μB": {"Np": 3.58}, "net_spin_moment_μB_per_formula_unit": 3.88}, "without_it_on_the_same_k_points": {"sizes_of_spin_moments_μB": {"Np": 3.7}, "net_spin_moment_μB_per_formula_unit": 4.0}}, "structure": {"cell": {"a": 7.233, "c": 13.049}, "sites": [["K", "2b", 0, 0, 0], ["Ca", "2c", "1/3", "2/3", 0.25], ["Np", "2d", "2/3", "1/3", 0.25], ["Cl", "12i", -0.0029, 0.3614, 0.6356]], "relaxed_in": "r²SCAN+U (U = 1 eV on Np)", "starting_structure": "a calculated one from the Alexandria database"}, "ground_state": {"method": "r²SCAN+U", "program": "dft", "energy_above_hull_meV_per_atom": 40}, "notes_on_the_results": {"notes": ["The magnetic order is undecided, since the lowest states are too close to rank with confidence. One of them has opposed spins and no net moment, and the values are for another. The spins lie 7.2 Å or more apart and hardly couple, so they would be paramagnetic at all but the lowest temperatures.", "The electrons with a U may settle in several states, and this is the lowest that a search found in this cell."]}}